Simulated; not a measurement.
{"formula": "Pt2ZnAl2", "space_group": "P-3m1", "property": "surface energy and work function", "of": {"face": "(0 1 -1 1)", "termination": "Al, with Pt at 0.48 Å beneath it as cut"}, "method": {"name": "r²SCAN on a slab", "program": "dft", "known_error": "In our r²SCAN tests, work functions were 0.2 eV too low on average and up to 0.7 (37 faces of 16 crystals), and five elements' mean surface energies within 21% of measurement; compounds' are untested."}, "notes": ["The surface stress is rough: in our test on one face of a metal, it went from 0.8 to 1.9 N/m with the mesh and the thickness.", "The cut breaks 15.0 Pt–Al (2.59 to 2.74 Å), 15.0 Zn–Al (3.03 Å), 7.5 Pt–Zn (2.59 Å) and 3.7 Al–Al (2.90 Å) bonds per nm², for the two new faces together.", "The slab is bare and stoichiometric. A learned potential (PET-OMat) chose its cut and starting positions, from which r²SCAN relaxed it. A reconstruction may have been missed, and no other thickness was tried.", "The values leave out spin–orbit coupling."], "values": {"surface_energy_J_per_m2": 1.27, "work_function_eV": 4.46, "tensile_surface_stress_averaged_over_directions_N_per_m": 0.5, "outer_atoms_move_out_from_slab_middle_A": {"Al": -0.4}}, "structure": {"cell": {"a": 4.198, "c": 5.225}, "sites": [["Pt", "2d", "1/3", "2/3", 0.1757], ["Zn", "1a", 0, 0, 0], ["Al", "2d", "1/3", "2/3", 0.6517]], "relaxed_in": "r²SCAN", "starting_structure": "a calculated one from the Alexandria database", "slab": {"atoms": 25, "thickness_A": 14.9, "surface_cell": {"a": 4.2, "b": 6.7, "gamma": 108.3}}}, "ground_state": {"method": "r²SCAN", "program": "dft", "energy_above_hull_meV_per_atom": 20, "magnetic_order": "none"}, "run_times": {"this_property": ["The learned potential PET-OMat, first guess at the structure, which DFT may not use (5 atoms): 7 s on 4 vCPUs (AMD EPYC).", "The learned potential PET-OMat, screening and relaxations of candidate slabs, 3 runs (at most 112 atoms): from 25 s (1 face) to 2.6 min (13 faces) on 16 vCPUs, summing to 3.6 min.", "r²SCAN relaxation in a fixed cell, 4 runs (cell with vacuum): from 7 s (15 atoms, 81 k-points, 4 steps) to 1.7 min (40 atoms, 36 k-points, 6 steps) on 16 vCPUs (Intel Xeon), summing to 3.2 min.", "r²SCAN single point, 4 runs: from 39 s (10 atoms, 1,404 k-points) to 75 s (40 atoms, 78 k-points, cell with vacuum) on 16 vCPUs (Intel Xeon), summing to 3.6 min.", "r²SCAN single point, 4 runs: from 14 s (5 atoms, 13×13×13 k-mesh) to 2.0 min (5 atoms, 3,718 k-points) on 4 vCPUs (Intel Xeon), summing to 3.7 min.", "Together these used 3.0 vCPU-hours.", "These runs were for 4 cuts of its faces together."]}}